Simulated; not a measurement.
{"formula": "Cs8Au4HCl3", "space_group": "R-3m", "property": "Bader charges", "method": {"name": "r²SCAN+rVV10, with Bader's analysis of the density", "program": "our DFT code", "known_error": "In our tests on over 100 crystals, our DFT code's and VASP's mean charges of an element differed by 0.01 e in the median, and by about 0.3 e at most, in perchlorates, where our DFT code's match a calculation with all the electrons."}, "notes": ["A Bader charge is not an oxidation state: in a salt it's usually smaller, and in an alloy it also counts how the atoms share the space.", "Our own script averages the atoms' charges, and gives any maximum of the density on a bond between two like atoms of a non-metal or metalloid to those atoms.", "The values leave out spin–orbit coupling.", "The remaining notes are on the crystal's structure and ground state.", "In our tests on compounds of Rh, Ir, Pd, Pt or Au with oxygen or a halogen, the gap in r²SCAN+rVV10 was typically 30 to 50% narrower than HSE06's, which may itself be too wide."], "structure": {"cell": {"a": 9.798, "c": 24.52}, "sites": [["Cs", "6c", 0, 0, 0.2464], ["Cs", "18h", 0.1621, 0.8379, 0.5773], ["Au", "3a", 0, 0, 0], ["Au", "9e", 0.5, 0, 0], ["H", "3b", 0, 0, 0.5], ["Cl", "9d", 0.5, 0, 0.5]], "relaxed_in": "r²SCAN+rVV10", "starting_structure": "a calculated one from the Alexandria database"}, "values": {"mean_charges_e": {"Cs": 0.81, "Au": -0.78, "H": -0.77, "Cl": -0.85}, "mean_basin_volumes_Å3": {"Cs": 40.4, "Au": 50.2, "H": 25.3, "Cl": 39.0}}, "ground_state": {"method": "r²SCAN+rVV10", "program": "our DFT code", "energy_above_hull_meV_per_atom": 79, "magnetic_order": "none"}, "run_times": {"this_property": ["Our DFT code, r²SCAN+rVV10 single point with Bader charges (16 atoms, 4×4×4 k-mesh): 83 s on 4 vCPUs (Intel Xeon)."]}}